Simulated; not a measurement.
{"what": "The passage of one Co atom through monolayer 1T-TiS₂ with no defect.", "series": ["Metals through monolayer 1T-TiS₂ with no defect (the metal changes)", "Co through openings in monolayer 1T-TiS₂ (the opening changes)", "Co through sheets with no defect (the sheet changes)"], "method": "Plane-wave PAW DFT in our DFT code, with a smooth cutoff about 510 eV, Gaussian smearing of 0.05 eV, a dipole correction and a search for lower electronic states at each minimum and top. Structures, and every value that names no other method, are from r²SCAN+rVV10 on a shifted 2×2 k-mesh, at its own lattice constant. The values of HSE06+rVV10, rev-vdW-DF2, RPBE are single points at those structures, and not their own minima or saddles. HSE06's rVV10 has our DFT code's own fitted damping. RPBE has no dispersion. Each value under energies includes the change that r²SCAN+rVV10 gave on a shifted 4×4 k-mesh. The periodic cell is neutral, with one guest, and the sheet free-standing, with no substrate, metal film or field. Energies are static, with no zero-point or thermal terms, and with collinear spin and no spin–orbit coupling.", "search": "The learned potential PET-MAD-S 1.6 proposed the structures: it dropped the atom on up to ten spots of each face (or of one, where they're alike) and put it at 16 random places in the sheet, all within 2.3 Å of the cell's middle, and relaxed 6 ways through, of which 3 had their minima relaxed in DFT. The minima and tops given here were then relaxed in r²SCAN+rVV10, with every atom free and the cell fixed, the tops by a climbing elastic band. The atom was also dropped on any of the usual sites that those lacked in r²SCAN+rVV10 itself. The path is the lowest over all those hops, which may be joined through copies by symmetry. Hops that looked far lower than the highest weren't climbed. No path was tried on which the atom stays behind in place of one of the sheet's, so a lower route may exist. The landings and the path were chosen on the coarser k-mesh. In choosing the deepest minimum, two more within 0.15 eV of the lowest were also compared on the finer one.", "lab_check": "The barriers are unchecked, as we found no measured one for a metal's passage through a known opening. Against related measurements, mostly on supported sheets or bulk crystals, r²SCAN+rVV10 missed two of our marks. Taking a top under the free atom's energy plus 0.3 eV as passable, it gave 4 of 5 reported outcomes (3 of them inferred with DFT's help), but not the only one that was blocked, Au at bilayer silica. For K on graphene it gave a binding 46% (0.46 eV) stronger, and a height just over 7% lower, than those on graphite, against marks of 25% and 7%. It met our marks on 6 bond lengths in graphene's holes (1.2% off on average; 4 are EXAFS fits of N-doped carbon powders) and on adatoms' sites and magnetism (5 of 6 right, but not Co's site).", "known_errors": "The search can miss a lower path or minimum. A second one, with other random starts and twice the effort, moved 5 of 58 random cases' barriers by over 0.1 eV: one down by 0.4 eV (53%), and four up by 8 to 14%. Another learned potential led DFT to a barrier over 0.1 eV lower in 2 of 27 (by 4 to 5%), and to such a deeper minimum in 1 of 28 (by 7% of its binding). Cells about twice as large moved 10 barriers by 0.05 eV on average (1.5% of their mean, but 45% of the smallest), and their binding energies by up to 7%, though the cases that depend most on the k-mesh weren't among them. In 4 cases VASP, on the same structures, differed by up to 0.02 eV in the barrier (at most 8%) and up to 0.13 eV in the binding energy (29% of that one).", "definitions": "A minimum counts if the guest has pulled none of the sheet's atoms from its place, or else only where no other was found. A landing is the lowest such one that an atom dropped from that side relaxed into, which can lie within the sheet, or at which the proposed paths stopped at over 1.9 Å from the middle on that side, if the way from there has the same top. A barrier is the path's top over that landing, so it leaves out the energy to get away again afterwards. The binding energy is the free atom's and the empty sheet's, less that of the deepest minimum that counts, which needn't lie on the path. A height is over the sheet's middle plane, as that lies about the atom. The solid metal is hcp Co.", "empty_sheet": {"cell": "Ti16S32", "unstrained_lattice_constant_A": 3.411, "faces_are_alike": true, "widest_straight_channel_radius_to_the_nuclei_A": 1.14, "cell_moment_muB": {"r²SCAN+rVV10": 0.0, "HSE06+rVV10": 0.0, "rev-vdW-DF2": 0.0, "RPBE": 0.0}, "work_function_of_the_upper_face_eV": 5.98}, "free_atom_moment_muB": {"r²SCAN+rVV10": 3.0, "HSE06+rVV10": 3.0, "rev-vdW-DF2": 3.0, "RPBE": 3.0}, "energies": {"barrier_from_above_eV": {"HSE06+rVV10": 2.16, "rev-vdW-DF2": 1.71, "RPBE": 1.83}, "binding_energy_eV": {"r²SCAN+rVV10": 4.25, "HSE06+rVV10": 3.1, "rev-vdW-DF2": 4.62, "RPBE": 3.69}, "top_over_the_free_atom_eV": {"HSE06+rVV10": -1.05, "rev-vdW-DF2": -2.75, "RPBE": -1.88}, "top_over_the_deepest_minimum_eV": {"HSE06+rVV10": 2.05, "rev-vdW-DF2": 1.87, "RPBE": 1.81}, "deepest_minimum_over_the_solid_metal_eV": {"r²SCAN+rVV10": 0.65}}, "rates": {"about": "log₁₀ of the passages a second of an atom at the upper landing, by Arrhenius's law with an assumed, and not calculated, attempt frequency of 10¹³ per second. It leaves out getting away on the far side, and the atom's leaving by easier ways.", "at_100_C": {"r²SCAN+rVV10": -14.4, "HSE06+rVV10": -16.2, "rev-vdW-DF2": -10.1, "RPBE": -11.7, "spread_in_decades": 6.1}, "at_400_C": {"r²SCAN+rVV10": -2.2, "HSE06+rVV10": -3.2, "rev-vdW-DF2": 0.2, "RPBE": -0.7, "spread_in_decades": 3.4}}, "landing_from_above": {"height_A": 1.92, "nearest_neighbours_A": {"S": [2.16, 2.16, 2.16], "Ti": [2.77, 2.78, 2.78]}, "guest_hirshfeld_moment_muB": 1.83, "guest_bader_charge_e": 0.65, "largest_move_of_a_sheet_atom_A": 0.17, "cell_moment_muB": {"r²SCAN+rVV10": 2.02, "HSE06+rVV10": 2.0, "rev-vdW-DF2": 1.22, "RPBE": 1.45}, "about_the_moments": "On the finer k-mesh r²SCAN+rVV10 gives the cell 2.54 μB, so these moments, and the splitting of any levels, come partly from the coarser one.", "work_function_of_the_upper_face_eV": 5.44}, "deepest_minimum": {"height_A": 1.09, "nearest_neighbours_A": {"S": [2.13, 2.13, 2.13, 2.37], "Ti": [2.5, 2.51, 2.52]}, "guest_hirshfeld_moment_muB": 1.2, "guest_bader_charge_e": 0.41, "largest_move_of_a_sheet_atom_A": 0.29, "cell_moment_muB": {"r²SCAN+rVV10": 1.0, "HSE06+rVV10": 1.0, "rev-vdW-DF2": 1.0, "RPBE": 1.0}, "work_function_of_the_upper_face_eV": 5.77}, "top_of_the_path": {"nearest_neighbours_A": {"S": [2.08, 2.29], "Ti": [2.23, 2.33, 2.49]}, "guest_hirshfeld_moment_muB": 1.18, "guest_bader_charge_e": 0.23, "sheet_bonds_opened": ["S–Ti from 2.42 to 3.69 Å", "S–Ti from 2.45 to 3.55 Å"], "largest_move_of_a_sheet_atom_A": 0.97, "cell_moment_muB": {"r²SCAN+rVV10": 1.0, "HSE06+rVV10": 1.0, "rev-vdW-DF2": 1.0, "RPBE": 1.0}, "work_function_of_the_upper_face_eV": 5.95, "energy_of_bending_the_sheet_alone_eV": 2.1}, "path": {"about": "From above to below, in r²SCAN+rVV10, without the finer mesh. Energies count from the landing from above, and the images' include the smearing's entropy.", "steps": [{"minimum_eV": 0.0, "height_A": 1.92, "nearest_neighbours_A": {"S": [2.16, 2.16, 2.16], "Ti": [2.77, 2.78, 2.78]}}, {"hop": "not climbed, as it looked far lower than the highest"}, {"minimum_eV": -0.02, "height_A": 1.09, "nearest_neighbours_A": {"S": [2.13, 2.13, 2.13, 2.37], "Ti": [2.5, 2.51, 2.52]}}, {"hop": "climbed", "top_eV": 2.04, "images_height_A": [1.09, 1.06, 1.02, 0.7, 0.26, -0.38, -0.89, -1.09], "images_eV": [-0.01, 0.21, 0.5, 1.33, 2.04, 1.43, 0.34, -0.01], "images_cell_moment_muB": [1.0, 1.0, 1.0, 1.0, 1.0, 1.0, 1.0, 1.0]}, {"minimum_eV": -0.02, "height_A": -1.09, "nearest_neighbours_A": {"S": [2.13, 2.13, 2.13, 2.37], "Ti": [2.5, 2.51, 2.52]}}, {"hop": "not climbed, as it looked far lower than the highest"}, {"minimum_eV": 0.0, "height_A": -1.92, "nearest_neighbours_A": {"S": [2.16, 2.16, 2.16], "Ti": [2.77, 2.78, 2.78]}}], "higher_paths_tops_eV": [2.13, 2.13]}, "structures": {"about": "Cartesian positions in Å, from r²SCAN+rVV10, of the guest and of 24 of the sheet's atoms about its way.", "cell": [[13.645, 0.0, 0.0], [-6.822, 11.817, 0.0], [0.0, 0.0, 17.0]], "empty": ["Ti -0.84 1.50 0.00", "S 0.86 0.50 1.41", "S -0.86 -0.50 -1.41", "Ti -2.57 4.41 0.00", "S -0.86 3.44 1.41", "S -2.55 2.47 -1.41", "Ti 0.84 -1.50 0.00", "S 2.55 -2.47 1.41", "S 0.86 -3.44 -1.41", "Ti 2.54 1.45 0.00", "S 4.26 0.49 1.41", "S 2.56 -0.49 -1.41", "Ti 0.87 4.46 0.00", "S 2.56 3.45 1.41", "S 0.85 2.45 -1.41", "Ti 4.28 -1.45 0.00", "S 4.27 2.47 -1.41", "Ti -4.28 1.45 0.00", "S -2.56 0.49 1.41", "S -4.26 -0.49 -1.41", "Ti -0.87 -4.46 0.00", "Ti -2.54 -1.45 0.00", "S -0.85 -2.45 1.41", "S -2.56 -3.45 -1.41"], "landing_from_above": ["Co -0.86 -0.49 2.00", "Ti -0.85 1.50 0.06", "S 0.96 0.56 1.51", "S -0.85 -0.49 -1.32", "Ti -2.56 4.44 -0.01", "S -0.86 3.47 1.43", "S -2.53 2.45 -1.39", "Ti 0.87 -1.49 0.06", "S 2.57 -2.47 1.43", "S 0.86 -3.42 -1.39", "Ti 2.62 1.51 -0.09", "S 4.27 0.51 1.38", "S 2.54 -0.51 -1.39", "Ti 0.85 4.45 -0.01", "S 2.57 3.45 1.38", "S 0.83 2.45 -1.39", "Ti 4.27 -1.48 -0.01", "S 4.27 2.46 -1.46", "Ti -4.32 1.51 -0.09", "S -2.68 0.56 1.51", "S -4.24 -0.51 -1.39", "Ti -0.85 -4.50 -0.09", "Ti -2.58 -1.49 0.06", "S -0.86 -2.59 1.51", "S -2.56 -3.42 -1.39"], "deepest_minimum": ["Co -0.85 -0.49 1.25", "Ti -0.85 1.68 -0.02", "S 0.98 0.57 1.49", "S -0.85 -0.49 -1.12", "Ti -2.59 4.46 -0.01", "S -0.85 3.51 1.44", "S -2.57 2.49 -1.40", "Ti 1.02 -1.58 -0.01", "S 2.62 -2.50 1.44", "S 0.87 -3.47 -1.40", "Ti 2.56 1.48 0.04", "S 4.30 0.49 1.39", "S 2.59 -0.50 -1.40", "Ti 0.88 4.48 -0.01", "S 2.58 3.49 1.39", "S 0.86 2.48 -1.41", "Ti 4.31 -1.46 -0.01", "S 4.25 2.46 -1.44", "Ti -4.27 1.47 0.04", "S -2.69 0.56 1.49", "S -4.29 -0.49 -1.40", "Ti -0.85 -4.45 0.04", "Ti -2.73 -1.57 -0.01", "S -0.85 -2.60 1.49", "S -2.58 -3.47 -1.40"], "top_of_the_path": ["Co 0.35 0.32 0.43", "Ti -1.23 1.78 -0.17", "S 1.34 0.66 2.23", "S -0.81 -0.45 -1.39", "Ti -2.64 4.52 -0.05", "S -0.99 3.51 1.38", "S -2.77 2.59 -1.61", "Ti 0.98 -1.81 -0.29", "S 2.54 -2.54 1.30", "S 0.85 -3.63 -1.63", "Ti 2.57 1.45 0.49", "S 4.46 0.35 1.54", "S 2.63 -0.42 -1.29", "Ti 0.84 4.48 0.03", "S 2.57 3.61 1.56", "S 0.90 2.30 -1.12", "Ti 4.30 -1.47 -0.04", "S 4.21 2.43 -1.27", "Ti -4.42 1.47 -0.08", "S -2.59 0.56 1.35", "S -4.26 -0.50 -1.45", "Ti -0.92 -4.50 -0.06", "Ti -2.50 -1.42 0.01", "S -0.75 -2.44 1.30", "S -2.57 -3.45 -1.44"]}, "run_times": ["relaxation with r²SCAN+rVV10 in our DFT code (3 atoms): 6 s on 8 vCPUs (AMD EPYC).", "starting structures, relaxed by the learned potential PET-MAD-S 1.6 (48 atoms): 31 s on 4 vCPUs (AMD EPYC).", "r²SCAN+rVV10 relaxations in our DFT code, with searches for lower electronic states, 8 runs (48 to 49 atoms): 81 to 366 s each on 16 vCPUs (AMD EPYC, Intel Xeon).", "a search for resting places and paths, by the learned potential PET-MAD-S 1.6 (49 atoms): 261 s on 8 vCPUs (AMD EPYC).", "r²SCAN+rVV10 climbing elastic band in our DFT code, with a search for lower electronic states at its top, 3 runs (49 atoms): 1,295 to 1,367 s each on 16 vCPUs (AMD EPYC).", "single points in our DFT code, with searches for lower electronic states, by r²SCAN+rVV10, rev-vdW-DF2, RPBE, 6 runs (1 to 49 atoms): 174 to 486 s each on 16 vCPUs (AMD EPYC).", "HSE06+rVV10 single point in our DFT code, started from r²SCAN+rVV10's, with searches for lower electronic states, 4 runs (1 to 49 atoms): 36 to 62 s each on one H200.", "HSE06+rVV10 single point in our DFT code, started from r²SCAN+rVV10's, with searches for lower electronic states (49 atoms): 35 s on one H100.", "single points in our DFT code, with searches for lower electronic states, by r²SCAN+rVV10 (48 atoms): 103 s on 16 vCPUs (AMD EPYC).", "r²SCAN+rVV10 relaxation of the solid metal in our DFT code (2 atoms): 12 s on 8 vCPUs (AMD EPYC)."]}